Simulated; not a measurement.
{"formula": "EuH2SiO4", "space_group": "I-42d", "property": "refractive index and optical absorption", "method": {"name": "r²SCAN by independent particles, moved to HSE06's gap, without excitons, local fields, phonons or spin–orbit coupling", "program": "dft", "known_error": "We have no test on magnets, and in our tests on 54 other crystals with direct gaps over 1.2 eV, it missed the refractive index measured below the gap by 3% on average."}, "notes": ["The onsets share the error of HSE06's gap. In our tests on three rock-salt chalcogenides of divalent europium, HSE06's gap was 1 to 1.5 eV narrower than the measured one, and we have no test on its other compounds.", "The remaining notes are on the crystal's structure and ground state.", "r²SCAN can make the volume of a compound of divalent Eu 5% too small.", "r²SCAN puts europium's filled 4f states too high, so the real gap may be much wider than r²SCAN's.", "r²SCAN can choose the wrong magnetic order, or give one to a crystal that really has none."], "caution": "Some of these results are doubtful; see the notes after them.", "structure": {"cell": {"a": 7.19, "c": 6.547}, "sites": [["Eu", "4a", 0, 0, 0], ["H", "8d", 0.3314, 0.25, 0.125], ["Si", "4b", 0, 0, 0.5], ["O", "16e", 0.083, 0.6651, 0.8962]], "relaxed_in": "r²SCAN", "starting_structure": "a calculated one, made by putting other elements into a structure from the Materials Project or the Crystallography Open Database and relaxing it with the learned potential PET-OMat"}, "values": {"refractive_index_at_long_wavelengths": 1.71, "electronic_permittivity": 2.92, "refractive_index_at_589_nm": 1.74, "refractive_index_at_589_nm_by_polarisation": {"across c": 1.75, "along c": 1.71}, "birefringence_at_long_wavelengths": 0.039, "birefringence_at_589_nm": 0.044, "abbe_number": 34, "onset_of_direct_absorption_at_1_per_μm_eV": 3.68, "onset_above_band_gap_eV": 0.66, "onset_of_direct_absorption_at_10_per_μm_eV": 4.14, "direct_absorption_at_589_nm_per_μm": 0, "efficiency_of_an_ideal_solar_cell_0.5_μm_thick_by_direct_absorption_percent": 0.9}, "ground_state": {"method": "r²SCAN", "program": "dft", "energy_above_hull_meV_per_atom": 40, "magnetic_order": "ferromagnetic"}, "notes_on_the_results": {"notes": ["Every transition is moved up by 2.19 eV, which makes the least direct gap 3.01 eV, as in HSE06. That is also its band gap.", "The transition across r²SCAN's least direct gap, at Γ, is forbidden or nearly so: its Kane energy 2|p|²/m is under 0.01 eV. No transition at that point up to 3.0 eV higher has a mean Kane energy of 1 eV.", "Direct absorption that is under 1 per μm, but can still matter in a thick piece, begins at the least direct gap of 3.01 eV.", "The polarisations' onsets lie close together: their spread, from where one reaches 1 per μm to where all do, is 0.01 eV.", "Up to 10 eV, the mean ε₂, smoothed by 0.1 eV, has peaks of 0.76 at 4.2 eV, 1.3 at 5.1 eV, 0.67 at 6.1 eV and 0.45 at 6.9 eV.", "Sunlight (AM1.5G) offers 1.8 mA/cm² above the band gap of 3.01 eV, of which a film 500 nm thick on a mirror, with no reflection at its front, absorbs 0.4. With only the radiative loss of a perfect absorber with that gap, a film's efficiency would be 0.9%. That is as uncertain as the absorption near the edge.", "The shift exceeds the gap that it corrects, so the strength of the absorption near the edge is uncertain. Where that absorption is strong, the index is uncertain too, even at long wavelengths. In a magnet one shift for all transitions is crude, and those within an ion's own shell, which colour many such crystals, are missing. r²SCAN misplaces the f levels of Eu, so the transitions from or to them are unreliable.", "The remaining notes are on the crystal's structure and ground state.", "Another structure of this formula, one from OQMD in space group Fdd2, lies 11 meV per atom below the crystal."]}, "run_times": {"this_property": ["HSE06 single point with band energies (16 atoms, 45 k-points, bands at 4 k-points, spin-polarised): 19 s on 16 vCPUs (AMD EPYC).", "r²SCAN single point with independent-particle optics (16 atoms, 256 k-points, 119 bands, k·p interpolation between the k-points, spin-polarised): 2.9 min on 4 vCPUs (Intel Xeon).", "r²SCAN single point with independent-particle optics (16 atoms, 256 k-points, 1 k-point for the optics, 44 empty bands, spin-polarised): 1.9 min on 4 vCPUs (Intel Xeon).", "Together these used 24 vCPU-minutes."]}}